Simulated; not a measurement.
{"formula": "ZnN4H8Te", "space_group": "P2_1", "property": "band gap", "method": {"name": "HSE06, without phonons or spin–orbit coupling, but for the values that name the coupling", "program": "dft", "known_error": "In our tests on crystals other than halides to which it gave 4 to 6 eV, HSE06 missed 14 measured band gaps by 0.4 eV on average, nearly always too narrow, and 28 edges of absorption by as much, either way."}, "notes": ["HSE06's band edges were sought on its k-mesh, at points where the ground state's bands lie at or near their edges, and where its own levels pointed to a narrower gap. So a place that symmetry doesn't fix is usually taken from those bands, and is only rough.", "The change that spin–orbit coupling makes to the gap is from HSE06 made self-consistent with it.", "Coordinates of k are in the reciprocal axes of the conventional cell."], "caution": "The crystal's structure or ground state is in some doubt; see the notes after the results.", "structure": {"cell": {"a": 7.144, "b": 11.327, "c": 7.298, "beta": 101.58}, "sites": [["Zn", "2a", 0.063, 0, 0.1004], ["Zn", "2a", 0.4079, 0.4274, 0.6722], ["N", "2a", 0.1104, 0.5709, 0.4259], ["N", "2a", 0.1547, 0.1731, 0.075], ["N", "2a", 0.1618, 0.9413, 0.8679], ["N", "2a", 0.1688, 0.815, 0.8536], ["N", "2a", 0.2438, 0.2834, 0.5627], ["N", "2a", 0.2878, 0.1816, 0.6839], ["N", "2a", 0.3134, 0.5519, 0.4639], ["N", "2a", 0.3301, 0.211, 0.1972], ["H", "2a", 0.0481, 0.2274, 0.1036], ["H", "2a", 0.0691, 0.9731, 0.7516], ["H", "2a", 0.0694, 0.5701, 0.5521], ["H", "2a", 0.0853, 0.6541, 0.3714], ["H", "2a", 0.1022, 0.3022, 0.5527], ["H", "2a", 0.1652, 0.1873, 0.9382], ["H", "2a", 0.268, 0.2628, 0.431], ["H", "2a", 0.2369, 0.7935, 0.7478], ["H", "2a", 0.2503, 0.7845, 0.9755], ["H", "2a", 0.2774, 0.1073, 0.6023], ["H", "2a", 0.294, 0.9767, 0.8685], ["H", "2a", 0.3474, 0.5243, 0.3408], ["H", "2a", 0.3677, 0.2902, 0.146], ["H", "2a", 0.3835, 0.6304, 0.4963], ["H", "2a", 0.4281, 0.1883, 0.7482], ["H", "2a", 0.433, 0.1518, 0.1796], ["Te", "2a", 0.2525, 0.8809, 0.3772], ["Te", "2a", 0.3103, 0.5063, 0.9701]], "relaxed_in": "r²SCAN+rVV10", "starting_structure": "a measured one from the Crystallography Open Database"}, "values": {"band_gap_eV": 4.07, "gap_type": "indirect, but nearly direct", "valence_top_at": "near k = (0.12, 0, 0.13)", "conduction_bottom_at": "Γ", "least_direct_gap_eV": 4.1, "least_direct_gap_at": "Γ", "band_gap_with_spin_orbit_eV": 4.0, "gap_type_with_spin_orbit": "indirect", "least_direct_gap_with_spin_orbit_eV": 4.03}, "ground_state": {"method": "r²SCAN+rVV10", "program": "dft", "energy_above_hull_meV_per_atom": 157, "band_gap_eV": 3.46, "band_gap_with_spin_orbit_eV": 3.4, "magnetic_order": "none"}, "notes_on_the_results": {"notes": ["At their nearest, the two edges' k-points lie 0.17 Å⁻¹ apart.", "The remaining notes are on the crystal's structure and ground state.", "Learned potentials relaxed some other structures of this formula and put them higher, and DFT didn't calculate them, so one may still be lower."]}, "run_times": {"this_property": ["HSE06 single point with band energies, 2 runs (56 atoms, 8 k-points): 41 s (bands at 5 k-points) and 47 s (bands at 2 k-points) on 16 vCPUs (AMD EPYC).", "HSE06+SOC single point with band energies (56 atoms, 8 k-points, bands at 2 k-points): 3.6 min on 32 vCPUs (AMD EPYC).", "Together these used 2.3 vCPU-hours."]}}